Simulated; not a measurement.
{"formula": "Fe6Zn2B", "space_group": "Fm-3m", "property": "orbital make-up of the electronic states", "method": {"name": "r²SCAN, with Löwdin's projections of the states", "program": "our DFT code", "known_error": "In our tests on 61 crystals, our DFT code and VASP agreed within 0.05 eV on a centre and 1 point on a share nine times in ten, but another choice of orbitals often changes a share by 10 to 60% of itself, and typically moves a centre by 0.1 eV, or by 0.3 for an early metal's d and 0.7 for a metal's p."}, "notes": ["Our DFT code projects the states on free atoms' orbitals, made orthogonal by Löwdin's method, and our own script averages over energy, so counts and shares are approximate.", "A shell's centre is the mean energy of the middle 80% of its filled states, over all its element's atoms, and its marks are the means around their 10% and 90% points. Its count includes its share of the bonds, so a formally empty shell has one too.", "In our tests against measurement (in arXiv:1505.05245 and arXiv:2007.11150), r²SCAN put the d states of Zn and Cd 1.6 to 3.2 eV too high.", "Energies are from the Fermi level, and states are counted down to −12 eV, or −17 for Zn 3d and B 2p. A shell may have gaps between its marks, so its centre is a mean and needn't be a level. Weight in a distant band can pull a mark far out, and the centre too.", "Densities of states are of both spins, and are converged to about 5%, except beside narrow peaks and in dips. Those at the Fermi level are averaged over about 0.1 eV, so beside a steep edge they take in its tail.", "The rest of the states lies in shells that aren't named, such as most elements' outer s, or in no orbital, as between the atoms. Most metals' empty p shells aren't projected on, so their neighbours' counts and shares take in part of that weight.", "The remaining notes are on the crystal's structure and ground state.", "r²SCAN puts the magnetic metals Cr, Fe and Co too low in energy beside many of their compounds, so one that has been made can seem unstable, most of all where that element is among its competing phases.", "r²SCAN can give a metal moments that are too large, or that the real one lacks, and can choose the wrong order."], "structure": {"cell": {"a": 7.479}, "sites": [["Fe", "24e", 0.2646, 0, 0], ["Zn", "8c", 0.25, 0.25, 0.25], ["B", "4a", 0, 0, 0]], "relaxed_in": "r²SCAN", "starting_structure": "a calculated one from the Alexandria database"}, "values": {"filled_shells": {"Fe 3d": {"electrons_per_atom": 6.8, "centre_eV": -2.81, "lower_mark_eV": -4.9, "upper_mark_eV": -1.0}, "Zn 3d": {"electrons_per_atom": 10.0, "centre_eV": -7.43, "lower_mark_eV": -7.6, "upper_mark_eV": -6.9}, "B 2p": {"electrons_per_atom": 2.9, "centre_eV": -4.48, "lower_mark_eV": -7.2, "upper_mark_eV": -1.4}}, "states_at_the_fermi_level_per_eV_per_atom": 0.35, "mean_states_per_eV_per_atom_in_ranges_from_the_fermi_level": {"−1.5 to 0 eV": 0.64, "−0.3 to 0 eV": 0.33, "0 to 0.3 eV": 0.51, "0 to 1.5 eV": 0.76}, "shares_at_the_fermi_level_percent": {"Fe 3d": 67, "B 2p": 8, "the rest": 24}, "states_at_the_fermi_level_per_eV_per_atom_of_its_element": {"Fe 3d": 0.36, "Zn 3d": 0.004, "B 2p": 0.26}}, "ground_state": {"method": "r²SCAN", "program": "our DFT code", "energy_above_hull_meV_per_atom": 129, "magnetic_order": "ferromagnetic"}, "notes_on_the_results": {"notes": ["Within 1.5 eV of the Fermi level the density of states, per eV and atom and averaged over about 0.1 eV, is highest (1.30) at the lower end of that range. Within 1.5 eV of the Fermi level it is lowest (0.32) at −0.10 eV."]}, "run_times": {"this_property": ["Our DFT code, r²SCAN single point with density of states (9 atoms, 8×8×8 k-mesh, 15×15×15 k-mesh for the density of states, spin-polarised): 16 s on 16 vCPUs (Intel Xeon)."]}}